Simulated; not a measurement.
{"formula": "K2MgZr2Se6", "space_group": "C2/m", "property": "relaxed structure and formation energy", "method": {"name": "r²SCAN+rVV10", "program": "dft"}, "notes": ["A learned potential took the relaxation's first steps, and DFT finished it. No distortion of lower symmetry was looked for, except any that an order of spins or orbitals brings, so the crystal may be unstable against one.", "The hull is built from a list of measured and predicted phases of these elements, in the same method. Most of those were relaxed by a learned potential and then loosely by DFT, which in a few left the potential's cell as it was.", "In our tests the cohesive energies of 22 transition metals missed by 0.4 eV per atom on average, and a compound carries its elements' errors in proportion.", "A label such as Se1 counts that element's sites, in the structure's order.", "The formation energy is relative to bcc K, hcp Mg, ω-Zr (lower in r²SCAN+rVV10 than its usual form) and trigonal Se.", "Our list of phases has no other structure of this formula, so none was compared.", "The gap in r²SCAN+rVV10 is typically 20 to 30% too narrow, by our tests."], "structure": {"cell": {"a": 6.744, "b": 11.696, "c": 8.02, "beta": 106.05}, "sites": [["K", "4g", 0, 0.1647, 0], ["Mg", "2c", 0, 0, 0.5], ["Zr", "4h", 0, 0.333, 0.5], ["Se", "4i", 0.2765, 0, 0.3022], ["Se", "8j", 0.2348, 0.1687, 0.6973]], "relaxed_in": "r²SCAN+rVV10", "before_relaxation": {"source": "a calculated one from the Alexandria database", "space_group": "C2/m", "cell": {"a": 6.797, "b": 11.819, "c": 8.187, "beta": 105.94}, "sites": [["K", "4g", 0, 0.1649, 0], ["Mg", "2c", 0, 0, 0.5], ["Zr", "4h", 0, 0.333, 0.5], ["Se", "4i", 0.2765, 0, 0.3053], ["Se", "8j", 0.2345, 0.1693, 0.695]]}}, "values": {"formation_energy_eV_per_atom": -1.587, "energy_above_hull_meV_per_atom": 0, "cohesive_energy_eV_per_atom": 4.48, "band_gap_eV": 1.42, "gap_is_direct": false, "least_direct_gap_eV": 1.92, "density_g_per_cm3": 4.15, "volume_Å3_per_atom": 27.63, "magnetic_order": "none", "dimensions_of_bonding": 3, "is_polar": false, "nearest_neighbours_Å": {"Zr–Se": 2.7, "Mg–Se": 2.74, "K–Se": 3.24}, "neighbours": {"K": "6 Se (4 at 3.24 and 2 at 3.25 Å)", "Mg": "6 Se (4 at 2.74 and 2 at 2.76 Å) [MgSe₆ octahedron]", "Zr": "6 Se (4 at 2.70 and 2 at 2.71 Å) [ZrSe₆ octahedron]", "Se1": "2 Zr at 2.70 Å, 1 Mg at 2.76 Å and 2 K at 3.25 Å", "Se2": "2 Zr at 2.70 and 2.71 Å, 1 Mg at 2.74 Å and 2 K at 3.24 Å"}, "shortest_distances_of_other_pairs_Å": {"K–K": 3.85, "Zr–Zr": 3.89, "Mg–Zr": 3.9}, "lowest_mixture_of_other_formulas": [{"formula": "K2MgZrSe4", "space_group": "P2/m", "share_of_atoms": 0.727, "formation_energy_eV_per_atom": -1.564, "structure_is_from": "Alexandria"}, {"formula": "ZrSe2", "space_group": "P-3m1", "share_of_atoms": 0.273, "formation_energy_eV_per_atom": -1.57, "structure_is_from": "the Materials Project"}], "energy_above_that_mixture_meV_per_atom": -21}, "notes_on_the_results": {"notes": ["Through its 6 Se, Mg shares edges with 6 Zr. Through its 6 Se, Zr shares edges with 3 Mg and 3 Zr. That count leaves out K.", "The relaxed crystal is itself among the listed phases, one from Alexandria.", "No moments survive from a start with parallel spins.", "The band gap is indirect, from Γ to the zone-boundary point k = (0, 1, 0). The least direct gap lies at Γ. Here k is in the reciprocal axes of the conventional cell."], "on_the_method": {"known_error": "On compounds with a large volume per atom in our tests, it missed measured formation enthalpies by 0.06 eV per atom and volumes by 1.7% on average. Its competing phases and elements may have used any of our builds. Put on one zero, their energies agreed within 0.13 meV per atom in nine of ten, but about one magnetic run in fifty ended in another state."}}, "run_times": {"relaxation_and_ground_state": ["The learned potential PET-MAD, first guess at the structure, which DFT may not use (11 atoms): 11 s on 4 vCPUs (AMD EPYC).", "r²SCAN+rVV10 single point (11 atoms, 30 k-points, spin-polarised): 21 s on 4 vCPUs (Intel Xeon).", "r²SCAN+rVV10 single point (11 atoms, 180 k-points): 9 s on 16 vCPUs (Intel Xeon).", "r²SCAN+rVV10 relaxation (11 atoms, 30 k-points, 5 steps): 9 s on 16 vCPUs (Intel Xeon).", "r²SCAN+rVV10 single point with band energies, 2 runs (11 atoms, 30 k-points): 15 s (bands at 76 k-points) and 15 s (bands at 45 k-points) on 16 vCPUs (Intel Xeon).", "Together these used 15 vCPU-minutes."]}}